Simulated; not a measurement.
{"formula": "NiFe2(PO4)2", "space_group": "P2_1", "property": "band gap and magnetic moments under pressure", "method": {"name": "r²SCAN+U (U = 2.4 eV on Ni and 2.5 eV on Fe), from cells of slightly less and more volume with the shape and atoms relaxed, at 0 K", "program": "dft", "known_error": "In our tests of r²SCAN on nine mostly stiff crystals without moments, the gap's dE/d ln V was on average 1.0 eV from the measured one and its dE/dP 7 meV per GPa, though a soft crystal's error per GPa can be many times that, and those tests say nothing of a magnet's slopes."}, "notes": ["The remaining notes are on the crystal's structure and ground state.", "In our tests on oxides, the gap in r²SCAN with a U missed measured ones by 0.5 eV on average, and was about as often too wide as too narrow.", "r²SCAN+U can choose the wrong magnetic order, or give one to a crystal that really has none."], "caution": "Some of these results are doubtful; see the notes after them.", "values": {"gap_slope_with_pressure_meV_per_GPa": 8.6, "gap_slope_with_log_volume_eV": -0.85, "least_direct_gap_slope_with_log_volume_eV": -0.8, "log_moment_slope_with_log_volume": 0.05, "hydrostatic_bulk_modulus_GPa": 98.1}, "structure": {"cell": {"a": 5.957, "b": 4.794, "c": 10.302, "beta": 91.1}, "sites": [["Ni", "2a", 0.2413, 0, 0.0258], ["Fe", "2a", 0.2364, 0.5227, 0.5301], ["Fe", "2a", 0.4958, 0.0068, 0.7542], ["P", "2a", 0.2495, 0.437, 0.8534], ["P", "2a", 0.2611, 0.074, 0.3445], ["O", "2a", 0.0536, 0.3186, 0.9308], ["O", "2a", 0.0676, 0.1867, 0.4259], ["O", "2a", 0.2504, 0.3258, 0.7134], ["O", "2a", 0.257, 0.1873, 0.2047], ["O", "2a", 0.2669, 0.7562, 0.8574], ["O", "2a", 0.2781, 0.7557, 0.3491], ["O", "2a", 0.4603, 0.2881, 0.9194], ["O", "2a", 0.4719, 0.2206, 0.4095]], "relaxed_in": "r²SCAN+U (U = 2.4 eV on Ni and 2.5 eV on Fe)", "starting_structure": "a calculated one from the Materials Project"}, "ground_state": {"method": "r²SCAN+U", "program": "dft", "energy_above_hull_meV_per_atom": 15, "band_gap_eV": 2.62, "magnetic_order": "antiferromagnetic"}, "notes_on_the_results": {"notes": ["With 2% less and more volume (steps of 0.02 in ln V), and the shape and atoms relaxed, in the same magnetic order, the pressure changes by +2.03 and −1.89 GPa, which is a bulk modulus of 98.1 GPa. Each 1% of volume changes a by 0.37%, b by 0.26% and c by 0.36%, and the angles too.", "The r²SCAN+U gap changes by +18 meV when squeezed and by −16 meV when stretched, so dE/d ln V is −0.85 eV and dE/dP is 8.6 meV per GPa.", "The least direct gap changes by +17 meV when squeezed and by −15 meV when stretched, so its dE/d ln V is −0.80 eV and its dE/dP is 8.1 meV per GPa.", "The integral of the spin density's size, which is 0.75 μB per atom, changes by −0.10% when squeezed and by +0.09% when stretched, so d ln m/d ln V is 0.05.", "A slope of under 1 eV in the volume is within the method's error, so even its sign is unsure.", "The remaining notes are on the crystal's structure and ground state.", "The crystal lies 15 meV per atom above another structure of this formula, one from the Materials Project in space group P2_1/c."]}, "run_times": {"this_property": ["r²SCAN+U relaxation in a fixed cell, 7 runs (26 atoms, 128 k-points, spin-polarised): from 1.9 min (2 steps) to 7.8 min (5 steps) on 16 vCPUs, summing to 35 min.", "r²SCAN+U single point with band energies, 3 runs (26 atoms, 128 k-points, spin-polarised): from 84 s (bands at 58 k-points) to 2.0 min (bands at 36 k-points) on 16 vCPUs, summing to 4.8 min.", "Together these used 11 vCPU-hours."]}}